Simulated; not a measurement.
{"formula": "TlCuPtCl6", "space_group": "P312", "property": "band gap", "method": {"name": "HSE06, without phonons or spin–orbit coupling, but for the values that name the coupling", "program": "dft", "known_error": "We have no test on such crystals, and in our tests on nine compounds of Pd, Pt or Ir without moments, none an oxide, fluoride or chloride, HSE06 missed the measured gap by 0.3 eV on average, either way."}, "notes": ["HSE06's band edges were sought on its k-mesh, at points where the ground state's bands lie at or near their edges, and where its own levels pointed to a narrower gap. So a place that symmetry doesn't fix is usually taken from those bands, and is only rough.", "The change that spin–orbit coupling makes to the gap is from HSE06 made self-consistent with it.", "In our tests on five halides of Tl or Pb, HSE06's gap with the coupling was 0.4 to 1.0 eV narrower than the measured one.", "Coordinates of k are in the reciprocal axes of the conventional cell.", "The remaining notes are on the crystal's structure and ground state.", "r²SCAN binds monovalent Cu in halides too weakly against divalent Cu and the metal, by 0.3 to 0.5 eV for each Cu atom in our tests against measurement. So it makes the real CuCl, CuBr and CuI unstable, and halides with less Cu too stable."], "values": {"band_gap_eV": 1.05, "gap_type": "indirect, but nearly direct", "valence_top_at": "near k = (0.67, −0.33, 0.24)", "conduction_bottom_at": "near k = (0.67, −0.33, 0.38)", "least_direct_gap_eV": 1.08, "least_direct_gap_at": "near k = (0.67, −0.33, 0.33)", "band_gap_with_spin_orbit_eV": 1.08, "least_direct_gap_with_spin_orbit_eV": 1.1}, "structure": {"cell": {"a": 6.32, "c": 6.83}, "sites": [["Tl", "1a", 0, 0, 0], ["Cu", "1d", "1/3", "2/3", 0.5], ["Pt", "1f", "2/3", "1/3", 0.5], ["Cl", "6l", 0.3738, 0.0173, 0.6953]], "relaxed_in": "r²SCAN+rVV10", "starting_structure": "a calculated one from the Alexandria database"}, "ground_state": {"method": "r²SCAN+rVV10", "program": "dft", "energy_above_hull_meV_per_atom": 110, "band_gap_eV": 0.1, "band_gap_with_spin_orbit_eV": 0.12, "magnetic_order": "none"}, "notes_on_the_results": {"notes": ["At their nearest, the two edges' k-points lie 0.13 Å⁻¹ apart.", "The coupling changes the ground state's gap by at most a third, and on average narrows its direct gaps by under a third of the least one, so the bands are taken not to be inverted by it."]}, "run_times": {"this_property": ["HSE06 single point with band energies, 2 runs (9 atoms): 48 s (81 k-points, bands at 7 k-points) and 66 s (4×4×4 k-mesh, bands at 4 k-points) on 16 vCPUs (Intel Xeon).", "HSE06+SOC single point with band energies (9 atoms, 4×4×4 k-mesh, bands at 3 k-points): 7.2 min on 16 vCPUs (Intel Xeon).", "Together these used 2.4 vCPU-hours."]}}